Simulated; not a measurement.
{"material": "amorphous Zr₀.₇Y₀.₃O₁.₈₅ on Si", "family": "amorphous insulators on silicon, germanium and other cubic channels", "design": {"channel": "Si", "host": "Zr", "guest": "Y", "share": 0.3, "nitrogen": 0}, "what": "one periodic stack of partly crystallised Zr₀.₇Y₀.₃O₁.₈₅ and Si(001), with two interfaces", "formula": "Y12Zr28O90Si88", "method": "A stack is periodic, with two abrupt interfaces on Si(001), and has no native oxide, interlayer, hydrogen or fixed charge. The insulator has just enough extra anions to take the electrons of the faces' cut bonds. The insulator was melted and quenched between the faces by the learned potential PET-MAD, with every mass set to 25 u, under restraints that keep the channel whole, its back bonds free of anions, the anions apart and the film unpolarised. Then r²SCAN relaxed it for up to about eight steps at one k-point, with the channel's inner planes held, and lined up the two sides by the potentials at their atoms. The insulator's edges are medians over 6 cells of the glass alone, which PET-MAD quenched and r²SCAN relaxed. They are from PBE0 with 1/ε∞ of exact exchange, in one snapshot of PET-MAD's zero-point and 300 K vibrations. The channel's edges are HSE06's at r²SCAN's lattice, with the valence edge raised as spin–orbit coupling raises r²SCAN's. The code is our DFT code, but for the channel's lattice and spin–orbit shift and the glass's ε∞, which are VASP's.", "check_against_measurements": {"summary": "This method failed its check, against internal photoemission from one group on 12 channels and photoemission from seven groups on silicon. Between channels, a change in the insulator's conduction edge over the channel's valence edge was 0.68 eV off (root mean square), where 0.5 was allowed and predicting no change gives 0.70. A change of insulator was 0.69 eV off for electrons, against 0.64, and 0.87 for holes, against 0.92. Without silica, both were about twice as far off as predicting no change. Against internal photoemission, the conduction edges of insulators other than silica lay 0.5 eV too low on silicon, on average, and 0.5 eV too high on germanium. Barriers for holes were 0.7 eV too high on average, and Al₂O₃'s and HfO₂'s on silicon 0.9 to 2.3 eV too high. Nine of the alloy channels weren't compared, SiGe among them. The channel's gap, which the barrier for electrons subtracts, is unchecked, as are the density, the permittivity and the bonds.", "properties": {}}, "caveats": ["The potential feels no long-range field, and it sets where the ions near the interface end up, and so the interface's dipole. Melting eight pairs again in r²SCAN moved their mean barriers by up to 0.7 eV, and the standard errors leave that out.", "A stack has a gap if r²SCAN gives it over 0.3 eV at its one k-point. The others are averaged in, and the mean is unsound if they are the majority.", "By our own rule, a cell is partly crystallised if its cations' strongest Bragg peak is over half a perfect crystal's. Glassy ones have 0.15 to 0.4 of it, and some lie between.", "The hybrid's gaps of these glasses can miss those of real films by about 2 eV either way. Silica's is 9.9 eV against a measured 8.9 (Afanas'ev and Stesmans, 2000)."], "why_null": "On silicon, melts by this potential put the conduction edges of Al₂O₃, AlN and ZrO₂ 0.9 to 1.7 eV below those from internal photoemission, so such melts' barriers are left null where the cations are mostly Al or mostly Zr.", "against_photoemission": "This very pair wasn't compared. In the check's ZrO₂ on Si, the insulator's conduction edge over the channel's valence edge is 0.57 eV below the median of 3 series of measurements (whose values span 1.0 eV), and the barrier for holes is 0.30 eV above the median of 3 series of measurements (whose values span 0.6 eV). This design may miss by another amount.", "this_stack": {"electron_barrier_ev": null, "hole_barrier_ev": null, "r2scan_gap_at_one_k_point_ev": 1.309}, "mean_of_all_stacks": {"electron_barrier_ev": null, "hole_barrier_ev": null, "percent_with_a_gap": 90.0}, "partly_crystallised": true, "strongest_bragg_peak_of_the_cations": 0.746, "mean_atom_of_the_channel_faces": {"bonds_to_insulator_anions": 2.125, "bonds_to_insulator_cations": 0.0, "bonds_along_the_face": 0.0, "share_with_under_four_bonds": 0.0}, "largest_force_left_ev_angstrom": 0.081, "quench_ps": 13.8, "structure_from_learned_potential": {"lattice_angstrom": [[10.88, 0.0, 0.0], [0.0, 10.88, 0.0], [0.0, 0.0, 29.752]], "sites_fractional": [["Si", 0.9695, 0.9793, 0.4556], ["Si", 0.2626, 0.2839, 0.4599], ["Si", 0.9863, 0.4852, 0.456], ["Si", 0.2726, 0.7817, 0.4606], ["Si", 0.4884, 0.9814, 0.4599], ["Si", 0.7737, 0.2813, 0.4584], ["Si", 0.4716, 0.4905, 0.4622], ["Si", 0.7657, 0.7714, 0.4536], ["Si", 0.1248, 0.3776, 0.4099], ["Si", 0.3764, 0.132, 0.4175], ["Si", 0.1263, 0.8808, 0.4135], ["Si", 0.3743, 0.634, 0.4143], ["Si", 0.6204, 0.3827, 0.4161], ["Si", 0.8699, 0.1298, 0.4121], ["Si", 0.6231, 0.8792, 0.41], ["Si", 0.877, 0.6274, 0.4112], ["Si", 0.0004, 0.2492, 0.3658], ["Si", 0.2524, 0.0072, 0.3681], ["Si", 0.0051, 0.7515, 0.3664], ["Si", 0.252, 0.5055, 0.3666], ["Si", 0.5018, 0.2509, 0.3685], ["Si", 0.7484, 0.004, 0.3653], ["Si", 0.5008, 0.7499, 0.3659], ["Si", 0.7478, 0.5016, 0.3671], ["Si", 0.125, 0.125, 0.32], ["Si", 0.375, 0.375, 0.32], ["Si", 0.125, 0.625, 0.32], ["Si", 0.375, 0.875, 0.32], ["Si", 0.625, 0.125, 0.32], ["Si", 0.875, 0.375, 0.32], ["Si", 0.625, 0.625, 0.32], ["Si", 0.875, 0.875, 0.32], ["Si", 0.0, 0.0, 0.2743], ["Si", 0.25, 0.25, 0.2743], ["Si", 0.0, 0.5, 0.2743], ["Si", 0.25, 0.75, 0.2743], ["Si", 0.5, 0.0, 0.2743], ["Si", 0.75, 0.25, 0.2743], ["Si", 0.5, 0.5, 0.2743], ["Si", 0.75, 0.75, 0.2743], ["Si", 0.125, 0.375, 0.2285], ["Si", 0.375, 0.125, 0.2285], ["Si", 0.125, 0.875, 0.2285], ["Si", 0.375, 0.625, 0.2285], ["Si", 0.625, 0.375, 0.2285], ["Si", 0.875, 0.125, 0.2285], ["Si", 0.625, 0.875, 0.2285], ["Si", 0.875, 0.625, 0.2285], ["Si", 0.0, 0.25, 0.1828], ["Si", 0.25, 0.0, 0.1828], ["Si", 0.0, 0.75, 0.1828], ["Si", 0.25, 0.5, 0.1828], ["Si", 0.5, 0.25, 0.1828], ["Si", 0.75, 0.0, 0.1828], ["Si", 0.5, 0.75, 0.1828], ["Si", 0.75, 0.5, 0.1828], ["Si", 0.125, 0.125, 0.1371], ["Si", 0.375, 0.375, 0.1371], ["Si", 0.125, 0.625, 0.1371], ["Si", 0.375, 0.875, 0.1371], ["Si", 0.625, 0.125, 0.1371], ["Si", 0.875, 0.375, 0.1371], ["Si", 0.625, 0.625, 0.1371], ["Si", 0.875, 0.875, 0.1371], ["Si", 0.9984, 0.0043, 0.0892], ["Si", 0.2518, 0.2478, 0.0895], ["Si", 0.0009, 0.4997, 0.0904], ["Si", 0.2476, 0.7524, 0.0908], ["Si", 0.5021, 0.0001, 0.0909], ["Si", 0.7532, 0.2467, 0.0898], ["Si", 0.5012, 0.5002, 0.0898], ["Si", 0.7495, 0.7495, 0.0896], ["Si", 0.1248, 0.3722, 0.0438], ["Si", 0.384, 0.126, 0.0436], ["Si", 0.1249, 0.8777, 0.0432], ["Si", 0.3711, 0.6249, 0.0449], ["Si", 0.6294, 0.3756, 0.0441], ["Si", 0.8639, 0.1143, 0.0408], ["Si", 0.6256, 0.8773, 0.0438], ["Si", 0.8794, 0.6281, 0.0436], ["Si", 0.9771, 0.2655, 0.9995], ["Si", 0.2754, 0.9832, 0.999], ["Si", 0.002, 0.7519, 0.9954], ["Si", 0.2243, 0.5242, 0.9995], ["Si", 0.512, 0.2497, 0.9961], ["Si", 0.748, 0.9572, 0.9821], ["Si", 0.4827, 0.7634, 0.0001], ["Si", 0.7742, 0.4839, 0.999], ["O", 0.0301, 0.0175, 0.8777], ["Zr", 0.1212, 0.1137, 0.5476], ["Zr", 0.3512, 0.9402, 0.6039], ["O", 0.0261, 0.2417, 0.5871], ["Zr", 0.4218, 0.404, 0.5666], ["Y", 0.3996, 0.6483, 0.8171], ["O", 0.9934, 0.7132, 0.5856], ["O", 0.5508, 0.2986, 0.6088], ["O", 0.789, 0.5436, 0.5699], ["Y", 0.6632, 0.8761, 0.8137], ["Zr", 0.1478, 0.3926, 0.8275], ["O", 0.0316, 0.7222, 0.7553], ["O", 0.8489, 0.8436, 0.9799], ["O", 0.7365, 0.2444, 0.5099], ["O", 0.2623, 0.0456, 0.8599], ["O", 0.5219, 0.5143, 0.8745], ["O", 0.516, 0.2736, 0.8678], ["O", 0.3043, 0.2972, 0.6073], ["O", 0.0346, 0.781, 0.9422], ["Zr", 0.1445, 0.1472, 0.9033], ["Y", 0.409, 0.1421, 0.8249], ["O", 0.2389, 0.7343, 0.7034], ["Zr", 0.6431, 0.6387, 0.5543], ["Zr", 0.6374, 0.9065, 0.6409], ["O", 0.225, 0.05, 0.9538], ["O", 0.526, 0.7101, 0.9496], ["O", 0.8084, 0.1977, 0.6957], ["O", 0.5391, 0.7604, 0.8615], ["O", 0.8155, 0.3899, 0.6353], ["O", 0.3049, 0.0579, 0.6483], ["Zr", 0.1649, 0.8945, 0.8442], ["O", 0.557, 0.2993, 0.6957], ["O", 0.029, 0.2626, 0.8557], ["O", 0.4959, 0.5352, 0.696], ["Zr", 0.9041, 0.1292, 0.6369], ["O", 0.7796, 0.1701, 0.5908], ["Zr", 0.8923, 0.3433, 0.7256], ["O", 0.0331, 0.4791, 0.5959], ["O", 0.272, 0.8132, 0.7947], ["O", 0.7721, 0.0023, 0.8557], ["Zr", 0.6052, 0.1555, 0.5506], ["O", 0.0156, 0.0431, 0.5016], ["O", 0.5547, 0.0562, 0.6881], ["O", 0.5216, 0.0404, 0.601], ["Y", 0.9191, 0.6331, 0.8195], ["O", 0.2613, 0.2842, 0.879], ["O", 0.5159, 0.0147, 0.8732], ["Y", 0.8966, 0.3751, 0.9023], ["O", 0.7817, 0.7403, 0.8685], ["O", 0.5143, 0.5287, 0.5141], ["O", 0.0254, 0.0069, 0.6007], ["O", 0.0445, 0.5304, 0.5034], ["O", 0.7189, 0.6064, 0.6608], ["O", 0.6598, 0.8179, 0.7003], ["O", 0.8838, 0.3813, 0.4747], ["Zr", 0.4584, 0.8671, 0.9089], ["Zr", 0.4277, 0.3988, 0.7418], ["O", 0.0267, 0.5066, 0.8728], ["Zr", 0.1788, 0.1784, 0.7313], ["O", 0.7752, 0.7228, 0.7722], ["O", 0.5256, 0.2647, 0.7789], ["O", 0.5979, 0.1693, 0.963], ["O", 0.2598, 0.2718, 0.7851], ["Y", 0.8607, 0.8609, 0.7201], ["Zr", 0.6466, 0.6329, 0.7321], ["O", 0.2867, 0.5185, 0.7627], ["O", 0.758, 0.2541, 0.8741], ["O", 0.7633, 0.4995, 0.8525], ["Y", 0.8934, 0.8838, 0.9043], ["O", 0.213, 0.7286, 0.5065], ["O", 0.5373, 0.0199, 0.7788], ["O", 0.6988, 0.707, 0.4958], ["O", 0.7796, 0.0107, 0.7628], ["Zr", 0.1429, 0.3669, 0.6341], ["O", 0.0153, 0.2256, 0.7609], ["Zr", 0.6425, 0.3662, 0.8278], ["O", 0.2677, 0.0114, 0.5516], ["Y", 0.4486, 0.9018, 0.7268], ["Y", 0.9139, 0.1155, 0.8159], ["O", 0.7462, 0.4632, 0.7272], ["Zr", 0.6549, 0.1462, 0.7422], ["Zr", 0.6407, 0.433, 0.6543], ["O", 0.4799, 0.2652, 0.5283], ["O", 0.5188, 0.7464, 0.7664], ["Zr", 0.8943, 0.5791, 0.6337], ["O", 0.3815, 0.8757, 0.9789], ["O", 0.3509, 0.4025, 0.4745], ["O", 0.0301, 0.2424, 0.9479], ["O", 0.7686, 0.2664, 0.7831], ["O", 0.0396, 0.7607, 0.8561], ["O", 0.1143, 0.624, 0.988], ["O", 0.2815, 0.5378, 0.5784], ["Zr", 0.1308, 0.5762, 0.7273], ["O", 0.3851, 0.8767, 0.474], ["O", 0.9459, 0.7301, 0.6689], ["Zr", 0.4421, 0.1912, 0.6528], ["O", 0.2262, 0.7896, 0.6096], ["O", 0.6428, 0.7956, 0.5878], ["O", 0.2725, 0.5162, 0.856], ["O", 0.5259, 0.5343, 0.6034], ["O", 0.7406, 0.5313, 0.9476], ["O", 0.5642, 0.0289, 0.5036], ["Zr", 0.1298, 0.6219, 0.5526], ["Zr", 0.6576, 0.6273, 0.897], ["O", 0.0625, 0.2357, 0.6749], ["O", 0.2939, 0.789, 0.887], ["O", 0.8144, 0.9654, 0.6518], ["O", 0.5452, 0.5037, 0.7842], ["O", 0.4523, 0.8294, 0.6512], ["O", 0.8155, 0.0545, 0.9443], ["O", 0.2695, 0.5035, 0.9467], ["O", 0.1943, 0.2408, 0.5055], ["O", 0.8694, 0.8729, 0.4694], ["O", 0.4317, 0.3375, 0.9633], ["O", 0.876, 0.3758, 0.9821], ["Y", 0.1508, 0.642, 0.9084], ["O", 0.6375, 0.9256, 0.9411], ["Zr", 0.1531, 0.8673, 0.742], ["Zr", 0.388, 0.4033, 0.9034], ["Zr", 0.0539, 0.8455, 0.6303], ["O", 0.0465, 0.9448, 0.6925], ["O", 0.3178, 0.2746, 0.6988], ["O", 0.2758, 0.022, 0.7405], ["Zr", 0.6662, 0.1069, 0.9039], ["Y", 0.3572, 0.6401, 0.646], ["O", 0.9932, 0.481, 0.6889], ["Y", 0.8706, 0.352, 0.5609], ["O", 0.2229, 0.5043, 0.6702], ["O", 0.0345, 0.4781, 0.7797], ["O", 0.0583, 0.9666, 0.7902]]}, "structure_after_r2scan": {"lattice_angstrom": [[10.88, 0.0, 0.0], [0.0, 10.88, 0.0], [0.0, 0.0, 29.752]], "sites_fractional": [["Si", 0.967, 0.9769, 0.4557], ["Si", 0.2624, 0.2795, 0.4605], ["Si", 0.9853, 0.4814, 0.4563], ["Si", 0.2712, 0.7783, 0.4606], ["Si", 0.4867, 0.9768, 0.4595], ["Si", 0.7719, 0.2785, 0.4582], ["Si", 0.4702, 0.4862, 0.4619], ["Si", 0.7662, 0.7684, 0.4541], ["Si", 0.1246, 0.3746, 0.4108], ["Si", 0.3761, 0.1294, 0.4181], ["Si", 0.1249, 0.8791, 0.4141], ["Si", 0.373, 0.6313, 0.4147], ["Si", 0.6195, 0.3807, 0.416], ["Si", 0.8688, 0.1275, 0.4122], ["Si", 0.6227, 0.8755, 0.4105], ["Si", 0.8772, 0.6252, 0.4119], ["Si", 0.9992, 0.248, 0.3658], ["Si", 0.2513, 0.0055, 0.3681], ["Si", 0.0042, 0.7503, 0.3665], ["Si", 0.2509, 0.5032, 0.3666], ["Si", 0.5005, 0.2491, 0.3683], ["Si", 0.7471, 0.0018, 0.3653], ["Si", 0.4995, 0.7481, 0.3658], ["Si", 0.7477, 0.5008, 0.367], ["Si", 0.125, 0.125, 0.32], ["Si", 0.375, 0.375, 0.32], ["Si", 0.125, 0.625, 0.32], ["Si", 0.375, 0.875, 0.32], ["Si", 0.625, 0.125, 0.32], ["Si", 0.875, 0.375, 0.32], ["Si", 0.625, 0.625, 0.32], ["Si", 0.875, 0.875, 0.32], ["Si", 0.0, 0.0, 0.2743], ["Si", 0.25, 0.25, 0.2743], ["Si", 0.0, 0.5, 0.2743], ["Si", 0.25, 0.75, 0.2743], ["Si", 0.5, 0.0, 0.2743], ["Si", 0.75, 0.25, 0.2743], ["Si", 0.5, 0.5, 0.2743], ["Si", 0.75, 0.75, 0.2743], ["Si", 0.125, 0.375, 0.2285], ["Si", 0.375, 0.125, 0.2285], ["Si", 0.125, 0.875, 0.2285], ["Si", 0.375, 0.625, 0.2285], ["Si", 0.625, 0.375, 0.2285], ["Si", 0.875, 0.125, 0.2285], ["Si", 0.625, 0.875, 0.2285], ["Si", 0.875, 0.625, 0.2285], ["Si", 0.0, 0.25, 0.1828], ["Si", 0.25, 0.0, 0.1828], ["Si", 0.0, 0.75, 0.1828], ["Si", 0.25, 0.5, 0.1828], ["Si", 0.5, 0.25, 0.1828], ["Si", 0.75, 0.0, 0.1828], ["Si", 0.5, 0.75, 0.1828], ["Si", 0.75, 0.5, 0.1828], ["Si", 0.125, 0.125, 0.1371], ["Si", 0.375, 0.375, 0.1371], ["Si", 0.125, 0.625, 0.1371], ["Si", 0.375, 0.875, 0.1371], ["Si", 0.625, 0.125, 0.1371], ["Si", 0.875, 0.375, 0.1371], ["Si", 0.625, 0.625, 0.1371], ["Si", 0.875, 0.875, 0.1371], ["Si", 0.9984, 0.0037, 0.0894], ["Si", 0.2526, 0.2464, 0.09], ["Si", 0.0014, 0.4986, 0.0907], ["Si", 0.2479, 0.7511, 0.0911], ["Si", 0.5028, 0.998, 0.0912], ["Si", 0.7536, 0.2457, 0.09], ["Si", 0.5015, 0.4988, 0.0904], ["Si", 0.7495, 0.749, 0.0901], ["Si", 0.1244, 0.3689, 0.0442], ["Si", 0.3828, 0.1227, 0.0442], ["Si", 0.1236, 0.8753, 0.0437], ["Si", 0.3697, 0.6206, 0.0455], ["Si", 0.6276, 0.3732, 0.0445], ["Si", 0.862, 0.111, 0.0403], ["Si", 0.6242, 0.8737, 0.0437], ["Si", 0.8783, 0.6263, 0.0441], ["Si", 0.9759, 0.2627, 0.0012], ["Si", 0.2747, 0.9789, 0.0001], ["Si", 0.9999, 0.7507, 0.9963], ["Si", 0.2221, 0.5214, 0.0009], ["Si", 0.5111, 0.245, 0.9972], ["Si", 0.7499, 0.9594, 0.9855], ["Si", 0.4814, 0.7587, 0.0016], ["Si", 0.7732, 0.4805, 0.0003], ["O", 0.0255, 0.0063, 0.8793], ["Zr", 0.1204, 0.1081, 0.5476], ["Zr", 0.3499, 0.9321, 0.6038], ["O", 0.0251, 0.2353, 0.5879], ["Zr", 0.4201, 0.3969, 0.5658], ["Y", 0.3959, 0.6382, 0.8164], ["O", 0.9903, 0.705, 0.5865], ["O", 0.5509, 0.2904, 0.6085], ["O", 0.7846, 0.5314, 0.5723], ["Y", 0.6594, 0.8657, 0.8142], ["Zr", 0.1426, 0.3828, 0.8297], ["O", 0.0296, 0.7141, 0.7563], ["O", 0.8511, 0.8433, 0.9821], ["O", 0.7341, 0.2415, 0.5101], ["O", 0.2555, 0.0405, 0.8602], ["O", 0.5205, 0.5005, 0.8752], ["O", 0.5068, 0.2628, 0.8678], ["O", 0.3046, 0.2907, 0.6083], ["O", 0.0296, 0.7741, 0.9424], ["Zr", 0.1384, 0.1387, 0.9047], ["Y", 0.404, 0.1299, 0.8242], ["O", 0.2393, 0.7266, 0.7049], ["Zr", 0.6424, 0.6307, 0.5539], ["Zr", 0.6351, 0.898, 0.6408], ["O", 0.223, 0.0445, 0.9547], ["O", 0.5247, 0.7046, 0.951], ["O", 0.8049, 0.1837, 0.6958], ["O", 0.5352, 0.7479, 0.8618], ["O", 0.8179, 0.3775, 0.6382], ["O", 0.3049, 0.0482, 0.6489], ["Zr", 0.1609, 0.8859, 0.8462], ["O", 0.5556, 0.2909, 0.6952], ["O", 0.0219, 0.2523, 0.8566], ["O", 0.4953, 0.5267, 0.6957], ["Zr", 0.9016, 0.1212, 0.6362], ["O", 0.779, 0.1627, 0.5902], ["Zr", 0.8879, 0.3322, 0.7233], ["O", 0.0327, 0.4723, 0.5969], ["O", 0.2683, 0.8047, 0.7964], ["O", 0.7674, 0.9932, 0.8555], ["Zr", 0.605, 0.1479, 0.55], ["O", 0.0127, 0.0403, 0.5023], ["O", 0.5523, 0.0473, 0.6886], ["O", 0.52, 0.0335, 0.6015], ["Y", 0.9172, 0.623, 0.8203], ["O", 0.252, 0.2788, 0.8818], ["O", 0.5104, 0.0036, 0.8736], ["Y", 0.8915, 0.364, 0.9033], ["O", 0.7787, 0.7309, 0.869], ["O", 0.5147, 0.5224, 0.5142], ["O", 0.025, 0.0008, 0.6015], ["O", 0.0419, 0.5248, 0.5046], ["O", 0.7195, 0.5976, 0.6614], ["O", 0.6583, 0.8087, 0.7002], ["O", 0.8828, 0.3772, 0.4754], ["Zr", 0.4574, 0.8563, 0.9099], ["Zr", 0.4276, 0.3917, 0.7411], ["O", 0.0226, 0.4958, 0.8744], ["Zr", 0.1752, 0.1704, 0.7326], ["O", 0.7725, 0.7126, 0.7725], ["O", 0.5206, 0.2556, 0.779], ["O", 0.597, 0.1651, 0.9638], ["O", 0.2519, 0.2608, 0.787], ["Y", 0.858, 0.8512, 0.7203], ["Zr", 0.6446, 0.6242, 0.732], ["O", 0.2883, 0.5111, 0.7623], ["O", 0.7504, 0.2458, 0.8743], ["O", 0.7599, 0.4893, 0.853], ["Y", 0.8856, 0.8766, 0.9063], ["O", 0.2131, 0.7241, 0.5072], ["O", 0.5352, 0.0101, 0.7791], ["O", 0.703, 0.7021, 0.4972], ["O", 0.7766, 0.9997, 0.763], ["Zr", 0.1418, 0.3593, 0.6343], ["O", 0.0097, 0.2188, 0.7609], ["Zr", 0.6362, 0.3553, 0.8291], ["O", 0.2656, 0.0041, 0.5524], ["Y", 0.4452, 0.8932, 0.7262], ["Y", 0.9092, 0.1057, 0.8159], ["O", 0.7421, 0.4519, 0.7264], ["Zr", 0.6525, 0.1366, 0.7427], ["Zr", 0.6403, 0.4244, 0.6538], ["O", 0.4773, 0.2562, 0.5287], ["O", 0.5159, 0.7385, 0.7662], ["Zr", 0.8943, 0.5704, 0.6347], ["O", 0.3812, 0.8715, 0.9803], ["O", 0.3503, 0.3986, 0.4762], ["O", 0.0268, 0.2361, 0.9494], ["O", 0.7633, 0.2551, 0.783], ["O", 0.0371, 0.7495, 0.8565], ["O", 0.1125, 0.621, 0.9889], ["O", 0.2791, 0.53, 0.5788], ["Zr", 0.1295, 0.5683, 0.7281], ["O", 0.3836, 0.873, 0.4749], ["O", 0.9467, 0.7206, 0.67], ["Zr", 0.4411, 0.1832, 0.6526], ["O", 0.2228, 0.7813, 0.6102], ["O", 0.6364, 0.7854, 0.5886], ["O", 0.2689, 0.5084, 0.8563], ["O", 0.5235, 0.5257, 0.6035], ["O", 0.7384, 0.5265, 0.9486], ["O", 0.5637, 0.0213, 0.5038], ["Zr", 0.1291, 0.6175, 0.5526], ["Zr", 0.6551, 0.6159, 0.8969], ["O", 0.0589, 0.2307, 0.6755], ["O", 0.2887, 0.7841, 0.8891], ["O", 0.8133, 0.9546, 0.6508], ["O", 0.5431, 0.4955, 0.7843], ["O", 0.4499, 0.821, 0.6516], ["O", 0.813, 0.0506, 0.944], ["O", 0.268, 0.4992, 0.9481], ["O", 0.1958, 0.2364, 0.5069], ["O", 0.8673, 0.8714, 0.471], ["O", 0.4289, 0.3312, 0.9642], ["O", 0.8747, 0.3724, 0.9835], ["Y", 0.1462, 0.6343, 0.9097], ["O", 0.6368, 0.9213, 0.9418], ["Zr", 0.1503, 0.8585, 0.7434], ["Zr", 0.3827, 0.3949, 0.9046], ["Zr", 0.0506, 0.8378, 0.6305], ["O", 0.045, 0.9348, 0.6932], ["O", 0.317, 0.264, 0.7002], ["O", 0.273, 0.0134, 0.7419], ["Zr", 0.6603, 0.0962, 0.9051], ["Y", 0.3557, 0.6313, 0.6461], ["O", 0.9915, 0.4747, 0.6902], ["Y", 0.8703, 0.3454, 0.5602], ["O", 0.2224, 0.4953, 0.6711], ["O", 0.0372, 0.473, 0.7813], ["O", 0.0545, 0.9579, 0.7911]]}, "definitions": "The barrier for holes is the channel's valence edge less the insulator's, and that for electrons is the insulator's conduction edge less the channel's. By our own rule, the glass's valence edge passes over one filled level for every 20 anions, which in oxides usually puts it 0.2 to 0.7 eV under the highest, and with nitrogen can put it further. Its conduction edge passes over up to as many empty levels that are spread over fewer than ten atoms.", "run_times": ["r²SCAN and HSE06 on the channel's crystal in our DFT code (8 atoms): 26 s on 16 vCPUs (Intel Xeon).", "melt, quench and vibrations of the glass with PET-MAD, 6 runs (97 atoms): 1,928 to 1,986 s each on 4 vCPUs (AMD EPYC).", "r²SCAN relaxation of the glass in our DFT code, 6 runs (97 atoms): 87 to 364 s each on 16 vCPUs (AMD EPYC, Intel Xeon).", "levels of the glass in our DFT code, once with HSE06 and twice with dielectric-dependent PBE0, 6 runs (97 atoms): 186 to 723 s each on 16 vCPUs (AMD EPYC, Intel Xeon).", "melt and quench of the insulator on the channel with PET-MAD, 10 runs (218 atoms): 582 to 1,185 s each on 16 vCPUs (AMD EPYC, Intel Xeon).", "r²SCAN relaxation of the stack in our DFT code, 10 runs (218 atoms): 94 to 195 s each on 16 vCPUs (AMD EPYC, Intel Xeon)."]}